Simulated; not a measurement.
{"formula": "LiMgCrF6", "space_group": "P-31c", "property": "orbital make-up of the electronic states", "method": {"name": "r²SCAN+U (U = 1 eV on Cr), with Löwdin's projections of the states", "program": "our DFT code", "known_error": "In our tests on eleven compounds of Cr to Ni, VASP's U, which acts on other orbitals than our DFT code's, gave the d states 1 to 9 points more of the valence edge, in one made the lowest empty state another band's, and moved the d states' centre up by up to 0.4 eV and the anion's p down by up to 0.6 in the five where those were compared, while another choice of orbitals often changes a share by 10 to 60% of itself."}, "notes": ["Our DFT code projects the states on free atoms' orbitals, made orthogonal by Löwdin's method, and our own script averages over energy, so counts and shares are approximate.", "A shell's centre is the mean energy of the middle 80% of its filled states, over all its element's atoms, and its marks are the means around their 10% and 90% points. Its count includes its share of the bonds, so a formally empty shell has one too.", "What a shell has below the lowest energy that is counted, as in the 2s bands of N, O and F, is left out, so its count can be short.", "Energies are from the valence-band top, and states are counted down to −12 eV. A shell may have gaps between its marks, so its centre is a mean and needn't be a level. Weight in a distant band can pull a mark far out, and the centre too.", "The U lowers the filled states of the shell that it acts on and raises the empty ones, so these figures depend on its size.", "The shares of the highest filled and the lowest empty state are means over any states that are degenerate with them. Those within 0.3 eV can differ, since a flatter band nearby can outweigh that state.", "The rest of the states lies in shells that aren't named, such as most elements' outer s, or in no orbital, as between the atoms. Most metals' empty p shells aren't projected on, so their neighbours' counts and shares take in part of that weight.", "The remaining notes are on the crystal's structure and ground state.", "In our tests on five chlorides and bromides, the gap in r²SCAN with a U was up to 1.5 eV too narrow. We have tested no fluoride, whose gap may be several eV too narrow.", "r²SCAN+U can choose the wrong magnetic order, or give one to a crystal that really has none."], "caution": "The crystal's structure or ground state is in some doubt; see the notes after the results.", "values": {"filled_shells": {"Cr 3d": {"electrons_per_atom": 3.9, "centre_eV": -2.01, "lower_mark_eV": -5.2, "upper_mark_eV": -0.1}, "F 2p": {"electrons_per_atom": 5.7, "centre_eV": -3.63, "lower_mark_eV": -5.2, "upper_mark_eV": -2.3}}, "shares_within_0.3_eV_of_the_valence_band_top_percent": {"Cr 3d": 69, "F 2p": 27, "the rest": 4}, "shares_within_0.3_eV_of_the_conduction_band_bottom_percent": {"Cr 3d": 74, "F 2p": 20, "the rest": 7}, "shares_of_the_highest_filled_state_percent": {"Cr 3d": 66, "F 2p": 32, "the rest": 2}, "shares_of_the_lowest_empty_state_percent": {"Cr 3d": 75, "F 2p": 18, "the rest": 8}, "other_spins_edge_below_the_valence_band_top_eV": 2.03, "other_spins_edge_above_the_conduction_band_bottom_eV": 0.79, "top_and_bottom_have_opposite_spins": false}, "structure": {"cell": {"a": 4.92, "c": 8.858}, "sites": [["Li", "2c", "1/3", "2/3", 0.25], ["Mg", "2b", 0, 0, 0], ["Cr", "2d", "2/3", "1/3", 0.25], ["F", "12i", 0.0121, 0.3414, 0.63]], "relaxed_in": "r²SCAN+U (U = 1 eV on Cr)", "starting_structure": "a guess, made by putting other elements into another crystal's structure, and relaxing or resizing it with learned potentials"}, "ground_state": {"method": "r²SCAN+U", "program": "our DFT code", "energy_above_hull_meV_per_atom": 11, "magnetic_order": "ferromagnetic", "kind_of_order_is_decided_in_this_method": false}, "notes_on_the_results": {"notes": ["The remaining notes are on the crystal's structure and ground state.", "The crystal lies 11 meV per atom above another structure of this formula, one from our own calculations in space group P4_2nm.", "The magnetic order is undecided, since the lowest states are too close to rank with confidence."]}, "run_times": {"this_property": ["Our DFT code, r²SCAN+U single point with density of states (18 atoms, 108 k-points, 1,183-point k-mesh for the density of states, spin-polarised): 48 s on 16 vCPUs (Intel Xeon)."]}}